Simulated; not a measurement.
{"formula": "BaRh2SnP", "space_group": "I4mm", "property": "orbital make-up of the electronic states", "method": {"name": "r²SCAN, with Löwdin's projections of the states", "program": "our DFT code", "known_error": "In our tests on 61 crystals, our DFT code and VASP agreed within 0.05 eV on a centre and 1 point on a share nine times in ten, but another choice of orbitals often changes a share by 10 to 60% of itself, and typically moves a centre by 0.1 eV, or by 0.3 for an early metal's d and 0.7 for a metal's p."}, "notes": ["Our DFT code projects the states on free atoms' orbitals, made orthogonal by Löwdin's method, and our own script averages over energy, so counts and shares are approximate.", "A shell's centre is the mean energy of the middle 80% of its filled states, over all its element's atoms, and its marks are the means around their 10% and 90% points. Its count includes its share of the bonds, so a formally empty shell has one too.", "Energies are from the Fermi level, and states are counted down to −12 eV, or −17 for Ba 5p, Sn 5s, Sn 5p and P 3p. A shell may have gaps between its marks, so its centre is a mean and needn't be a level. Weight in a distant band can pull a mark far out, and the centre too.", "Densities of states are of both spins, and are converged to about 5%, except beside narrow peaks and in dips. Those at the Fermi level are averaged over about 0.1 eV, so beside a steep edge they take in its tail.", "The rest of the states lies in shells that aren't named, such as most elements' outer s, or in no orbital, as between the atoms. Most metals' empty p shells aren't projected on, so their neighbours' counts and shares take in part of that weight.", "The empty d shell of Ba is projected on for the shares, and not for the counts.", "The d shell of Ba is wide enough to take in part of the neighbours' states, so its weight at the Fermi level can be too high.", "These states are calculated without spin–orbit coupling, which would split Ba 5p and Sn 5p."], "values": {"filled_shells": {"Ba 5p": {"electrons_per_atom": 6.0, "centre_eV": -14.34, "lower_mark_eV": -14.7, "upper_mark_eV": -13.8}, "Rh 4d": {"electrons_per_atom": 8.4, "centre_eV": -3.21, "lower_mark_eV": -5.6, "upper_mark_eV": -1.6}, "Sn 5s": {"electrons_per_atom": 1.6, "centre_eV": -7.75, "lower_mark_eV": -8.7, "upper_mark_eV": -3.0}, "Sn 5p": {"electrons_per_atom": 3.0, "centre_eV": -2.85, "lower_mark_eV": -5.0, "upper_mark_eV": -0.8}, "P 3p": {"electrons_per_atom": 3.7, "centre_eV": -4.54, "lower_mark_eV": -6.1, "upper_mark_eV": -1.4}}, "states_at_the_fermi_level_per_eV_per_atom": 0.4, "mean_states_per_eV_per_atom_in_ranges_from_the_fermi_level": {"−1.5 to 0 eV": 0.33, "−0.3 to 0 eV": 0.29, "0 to 0.3 eV": 0.48, "0 to 1.5 eV": 0.69}, "shares_at_the_fermi_level_percent": {"Rh 4d": 29, "Ba 5d": 26, "Sn 5p": 20, "P 3p": 11, "Sn 5s": 2, "the rest": 12}, "states_at_the_fermi_level_per_eV_per_atom_of_its_element": {"Ba 5d": 0.52, "Rh 4d": 0.3, "Sn 5s": 0.037, "Sn 5p": 0.4, "P 3p": 0.22}}, "structure": {"cell": {"a": 4.067, "c": 13.712}, "sites": [["Ba", "2a", 0, 0, 0], ["Rh", "4b", 0, 0.5, 0.2134], ["Sn", "2a", 0, 0, 0.3365], ["P", "2a", 0, 0, 0.6356]], "relaxed_in": "r²SCAN", "starting_structure": "a calculated one from the Open Quantum Materials Database"}, "ground_state": {"method": "r²SCAN", "program": "our DFT code", "energy_above_hull_meV_per_atom": 0, "magnetic_order": "none"}, "notes_on_the_results": {"notes": ["Within 1.5 eV of the Fermi level the density of states, per eV and atom and averaged over about 0.1 eV, is highest (0.99) at +0.60 eV. It stays above half of that from +0.18 to +1.48 eV. Within 1.5 eV of the Fermi level it is lowest (0.23) at −0.30 eV."]}, "run_times": {"this_property": ["Our DFT code, r²SCAN single point with density of states, 2 runs (5 atoms, 9×9×9 k-mesh, 17×17×17 k-mesh for the density of states): 20 to 22 s each on 16 vCPUs (AMD EPYC).", "Of these, the runs added for the analysis of the shells (methods run: r²SCAN) used 5.3 vCPU-minutes.", "Of these, the runs added for the analysis of the Fermi level (methods run: r²SCAN) used 5.9 vCPU-minutes.", "A calculation may also rest on runs that weren't added for it."]}}